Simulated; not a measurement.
{"step": "Si• + HF → Si–F + H", "site": "a dangling bond on Si, backed by three Si (a centre of the Pb family)", "place": "0.7 Å into the Si₀.₇₅Ge₀.₂₅ from interface 2, strained Si₀.₇₅Ge₀.₂₅(110) under SiO₂", "stack": "SiO₂ on strained Si₀.₇₅Ge₀.₂₅(110)", "series": ["a molecule that passivates one dangling bond and frees an H atom (at H124, a dangling bond on Si, backed by three Si (a centre of the Pb family)) in a stack of SiO₂ on strained Si₀.₇₅Ge₀.₂₅(110), by the molecule", "the step X• + HF → X–F + H (X is the site's own atom), at the dangling bonds in a stack of SiO₂ on strained Si₀.₇₅Ge₀.₂₅(110)", "X• + HF → X–F + H (X is the site's own atom), at the dangling bond that H124 leaves in a stack of SiO₂ on Si(110), and in stacks of the same bonding, by the channel's share of Ge"], "model": "The clean cell has 231 atoms and is 10.9 × 11.5 Å in the plane. It repeats 19 Å of Si₀.₇₅Ge₀.₂₅ and 12 Å of amorphous SiO₂, with no vacuum. In the plane the Si₀.₇₅Ge₀.₂₅ has r²SCAN's lattice constant of Si (a = 5.444 Å). The alloy has its share of Ge in each plane, at random, but its atoms that bond to the film's anions are all Si, and so are those that bear H. Its band edges are those of a 16-atom cell, which in r²SCAN lay within 0.06 eV (about 10% of the gap) of the mean of six random 64-atom ones. The film is one small, fully bonded network of about 2.3 g/cm³, which stands in for the glass. The channel's atoms with one, two and three bonds to O number 10, 1 and 0 at interface 1, and 10, 0 and 0 at interface 2. The cell has the bonds of a model of SiO₂ on Si(110). That is one of 48 networks that were annealed by switching bonds under a model of springs, with six H atoms on chosen sorts of site. The learned potential PET-MAD relaxed the lowest, and r²SCAN chose among eight for a low energy, a clean gap, a small field in the channel and a usual density. The cell was aged until 47 anneals and pushes with PET-MAD proposed nothing that r²SCAN put 0.01 eV lower. r²SCAN then relaxed its atoms and its period. A real interface has many local structures, and this is only one.", "method": "Plane-wave PAW DFT in our DFT code, with waves that fade out about a cutoff of 510 eV and end at 561, the one k-point (¼, ¼, ¼) and 0.01 eV of Gaussian smearing. A model of springs sketched routes for this step, with its possible partners and the sides from which they meet. A learned potential followed those, and proposed 4 routes. The meta-GGA r²SCAN took a single point at each one's top, and relaxed the ends of each, with all atoms free in a fixed lattice. It ran a climbing-image nudged elastic band of five inner images on 3 of them, and the one with about the lowest top is given, with a preference for the named bonds and for low ends. The screened hybrid HSE06 then relaxed that route's ends and band again. The values in the double range-separated hybrid HISS and the long-range corrected hybrid LC-ωPBE are single points on HSE06's structures. The values in r²SCAN+rVV10 and the GGA RPBE are single points on r²SCAN's structures. The periodic images of each stage's fitted dipole are removed by this study's own model of layered dielectrics. Every functional's start, top and end were solved with a search for lower electronic states. This is one step at one site of one model, and another mechanism can be lower. The energies have no vibrations, tunnelling or temperature.", "known_errors": "Against 10 measured activation energies of H₂'s reaction with dangling bonds and of the H's loss, with zero-point terms, HSE06 was 0.35 eV off on average (16% of their size). That missed our marks, but beat predicting no change between like cases. The others' mean misses were: HISS 0.36 eV (17%), r²SCAN 0.39 eV (18%). At the Si and Ge of a channel, its barriers counted from H₂ in the gas were on average 0.33 eV too low (21%), and its energies to free an H atom 0.48 eV too high (18%). Some of the measured barriers count from H₂ dissolved in the oxide, which could move that first error by 0.1 eV (6%) either way. Those are all in Si, SiGe, SiC or SiO₂, and no other material's, passivant's or step's energy was checked. In 162 cases drawn at random, a wider search from another seed found a top over 0.1 eV lower in r²SCAN for 11, by up to 1.05 eV (65% of its barrier). In 124 cases, VASP's r²SCAN barrier on the same structures differed by 0.01 eV on average (0.9%). A site alone was relaxed once from the clean stack's structure, with no search for lower forms. ", "notes": ["In HSE06 and r²SCAN the H that is given off ends bonded to Si19, and not as a free atom."], "conventions": "The reaction energy is the end's less the start's. Each is this route's own local minimum, with the reactants or the products side by side, and their lowest form can lie well under it. Atoms keep their numbers in the clean stack, but for added ones and the site's own H, which follow those, and z runs across the layers. Each near atom is given in one periodic image, so a bond may cross the cell's edge. An IAO charge is an atom's charge in our DFT code's intrinsic atomic orbitals.", "bonds_in_HSE06": {"broken": ["F232–H233"], "formed": ["Si8–F232", "Si19–H233"]}, "barrier_eV": {"HSE06": 1.01, "HISS": 1.16, "LC-ωPBE": 1.16, "r²SCAN": 0.94, "r²SCAN+rVV10": 0.94, "RPBE": 0.79}, "reverse_barrier_eV": {"HSE06": 1.19, "HISS": 1.28, "LC-ωPBE": 1.25, "r²SCAN": 1.23, "r²SCAN+rVV10": 1.21, "RPBE": 1.13}, "reaction_energy_eV": {"HSE06": -0.18, "HISS": -0.12, "LC-ωPBE": -0.08, "r²SCAN": -0.29, "r²SCAN+rVV10": -0.27, "RPBE": -0.34}, "eV over the neutral dangling bond alone and HF in the gas": {"start": {"HSE06": 0.45, "HISS": 0.41, "LC-ωPBE": 0.46, "r²SCAN": 0.26, "r²SCAN+rVV10": 0.1, "RPBE": 0.89}, "top": {"HSE06": 1.46, "HISS": 1.57, "LC-ωPBE": 1.62, "r²SCAN": 1.2, "r²SCAN+rVV10": 1.04, "RPBE": 1.68}, "end": {"HSE06": 0.27, "HISS": 0.29, "LC-ωPBE": 0.38, "r²SCAN": -0.03, "r²SCAN+rVV10": -0.17, "RPBE": 0.55}}, "eV over the neutral passivated site alone and a free H atom": {"start": {"HSE06": -0.15, "HISS": -0.07, "LC-ωPBE": 0.02, "r²SCAN": -0.23, "r²SCAN+rVV10": -0.31, "RPBE": -0.03}, "top": {"HSE06": 0.86, "HISS": 1.09, "LC-ωPBE": 1.18, "r²SCAN": 0.71, "r²SCAN+rVV10": 0.63, "RPBE": 0.75}, "end": {"HSE06": -0.33, "HISS": -0.2, "LC-ωPBE": -0.06, "r²SCAN": -0.52, "r²SCAN+rVV10": -0.58, "RPBE": -0.37}}, "reaction_energy_between_the_separated_parts_eV": {"HSE06": 0.6, "HISS": 0.48, "LC-ωPBE": 0.44, "r²SCAN": 0.5, "r²SCAN+rVV10": 0.41, "RPBE": 0.92}, "agreement_of_the_functionals": {"spread_of_the_barrier": "0.37 eV, or 37% of HSE06's barrier", "all_give_the_reaction_energy_one_sign": true}, "paths": {"HSE06": {"distance_along_it_angstrom": [0.0, 0.66, 1.23, 1.8, 2.43, 2.96, 3.42], "uncorrected_energy_eV": [0.0, 0.02, 0.11, 0.4, 1.01, 0.11, -0.18], "lengths_angstrom": {"Si8–F232": [2.54, 2.35, 2.29, 2.17, 1.77, 1.62, 1.61], "Si19–H233": [3.82, 3.57, 3.33, 2.85, 2.22, 1.75, 1.58], "F232–H233": [0.95, 0.96, 0.95, 0.94, 1.16, 1.8, 2.25]}}, "r²SCAN": {"distance_along_it_angstrom": [0.0, 0.63, 1.24, 1.94, 2.53, 3.09, 3.54], "uncorrected_energy_eV": [0.0, 0.02, 0.1, 0.41, 0.94, 0.01, -0.29], "lengths_angstrom": {"Si8–F232": [2.58, 2.44, 2.32, 2.16, 1.79, 1.63, 1.61], "Si19–H233": [3.88, 3.68, 3.44, 2.86, 2.26, 1.8, 1.57], "F232–H233": [0.95, 0.95, 0.95, 0.94, 1.16, 1.83, 2.25]}}}, "hydrogen's_vibrations_in_r²SCAN": {"moving_atoms_with_all_others_held": ["H233"], "harmonic_modes_per_cm": {"start": [634, 777, 3378], "top": ["1172i", 531, 880], "end": [499, 538, 1647]}, "zero_point_energy_to_add_eV": {"barrier": {"H": -0.209, "D": -0.148}, "reverse_barrier": {"H": -0.079, "D": -0.056}, "reaction_energy": {"H": -0.131, "D": -0.092}}}, "rates": {"about": "Estimates as (kT/h) exp(−barrier/kT), with any zero-point term above, and with no entropy or tunnelling. They are for atoms that already lie as at that end, so the supply of a reactant isn't in them. A barrier under 0.15 eV has none, nor has a path with no top between its ends, or an end that is held or that lies over a dip. The isotope ratio is from the harmonic partition functions of the modes above. An error of 0.1 eV is a factor of 18 at 125 °C, and of 6 at 400 °C.", "forward at 125 °C": {"log10_per_second": {"HSE06": 2.8, "HISS": 0.9, "LC-ωPBE": 0.9, "r²SCAN": 3.7, "r²SCAN+rVV10": 3.7, "RPBE": 5.6}, "spread_in_decades": 4.7, "rate_over_that_with_D_for_every_moving_H": 5.9}, "forward at 400 °C": {"log10_per_second": {"HSE06": 7.1, "HISS": 6.0, "LC-ωPBE": 6.0, "r²SCAN": 7.7, "r²SCAN+rVV10": 7.7, "RPBE": 8.8}, "spread_in_decades": 2.8, "rate_over_that_with_D_for_every_moving_H": 2.9}, "reverse at 125 °C": {"log10_per_second": {"HSE06": -1.1, "HISS": -2.3, "LC-ωPBE": -1.9, "r²SCAN": -1.7, "r²SCAN+rVV10": -1.4, "RPBE": -0.4}, "spread_in_decades": 1.9, "rate_over_that_with_D_for_every_moving_H": 2.1}, "reverse at 400 °C": {"log10_per_second": {"HSE06": 4.8, "HISS": 4.2, "LC-ωPBE": 4.4, "r²SCAN": 4.5, "r²SCAN+rVV10": 4.7, "RPBE": 5.3}, "spread_in_decades": 1.1, "rate_over_that_with_D_for_every_moving_H": 1.7}}, "electrons_in_HSE06": {"gap of Si₀.₇₅Ge₀.₂₅, eV": 0.9, "start": {"iao_charges": {"F232": -0.48, "H233": 0.45, "Si8": -0.07}, "hirshfeld_spins": {"Si8": 0.47}, "localised orbitals over the valence edge of Si₀.₇₅Ge₀.₂₅": [{"eV": 0.3, "spin": "up", "filling": 1.0, "largest_shares": {"Si8": 0.37, "F232": 0.06}}]}, "top": {"iao_charges": {"F232": -0.42, "H233": 0.27, "Si8": 0.31}, "hirshfeld_spins": {"H233": 0.16, "Si8": 0.13, "F232": 0.1, "Si19": 0.1}, "localised orbitals over the valence edge of Si₀.₇₅Ge₀.₂₅": [{"eV": 0.54, "spin": "up", "filling": 1.0, "largest_shares": {"H233": 0.21, "Si8": 0.1, "Ge35": 0.08, "F232": 0.07}}]}, "end": {"iao_charges": {"F232": -0.53, "H233": -0.04, "Si8": 0.56}, "hirshfeld_spins": {"Ge35": 0.19, "H233": 0.15, "Si19": 0.11, "Si8": 0.09}, "localised orbitals over the valence edge of Si₀.₇₅Ge₀.₂₅": [{"eV": 0.64, "spin": "down", "filling": 0.0, "largest_shares": {"Ge35": 0.16, "H233": 0.15, "Si19": 0.08, "Si8": 0.07}}]}}, "ends_in_HSE06": {"start": [{"atom": "F232", "bonds_angstrom": {"H233": 0.945}}, {"atom": "H233", "bonds_angstrom": {"F232": 0.945}}, {"atom": "Si8", "bonds_angstrom": {"Si19": 2.296, "Si4": 2.308, "Si9": 2.317}, "bond_angles_degrees": [111.0, 114.0, 120.5]}], "end": [{"atom": "F232", "bonds_angstrom": {"Si8": 1.605}}, {"atom": "H233", "bonds_angstrom": {"Si19": 1.579}}, {"atom": "Si8", "bonds_angstrom": {"F232": 1.605, "Si4": 2.327, "Si9": 2.344, "Si19": 2.376}, "bond_angles_degrees": [102.1, 107.6, 108.3, 109.0, 109.6, 119.5]}]}, "near_atoms_in_HSE06_angstrom": {"start": {"H233": [0.19, 0.51, -1.43], "F232": [-0.6, 0.1, -1.73], "Si8": [-1.88, -0.08, 0.46], "Si19": [-0.5, -0.04, 2.29], "O219": [1.14, 1.74, -0.97], "O200": [1.15, -1.86, -0.93], "Si6": [2.13, 1.84, 0.4], "Si12": [2.2, -1.92, 0.35], "Si15": [0.85, 1.85, 2.33], "Ge20": [0.9, -1.95, 2.32], "Si135": [0.48, 2.98, -1.81], "Si144": [0.41, -2.94, -1.89], "O169": [-0.56, -2.2, -2.95], "Si11": [3.55, 0.0, 0.32], "Si4": [-2.97, 1.93, 0.2], "O196": [-0.48, 2.45, -2.98], "Si9": [-3.03, -2.08, 0.18], "O173": [-0.38, 3.87, -0.79], "O192": [-3.23, -0.17, -2.6], "O216": [-3.63, 2.09, -1.3], "O172": [3.18, 0.24, -3.34], "O208": [1.0, -0.65, -4.32], "O184": [-3.86, -2.27, -1.23], "Si147": [-0.26, -1.62, -4.44], "Si152": [-3.76, 1.35, -2.74]}, "top, those over 0.1 Å from the start": {"H233": [0.0, 0.0, 0.0], "F232": [-0.79, -0.01, -0.85], "Si8": [-2.01, -0.06, 0.44], "Si19": [-0.45, -0.03, 2.17], "Si135": [0.46, 2.88, -1.82], "O169": [-0.49, -1.95, -2.91], "Si4": [-3.06, 1.98, 0.18], "O196": [-0.57, 2.29, -2.91], "O172": [3.13, 0.13, -3.31], "O208": [0.96, -0.53, -4.53]}, "end, those over 0.1 Å from the start": {"H233": [0.34, -0.07, 0.7], "F232": [-0.99, 0.04, -1.11], "Si8": [-1.88, -0.04, 0.23], "Si19": [-0.4, -0.03, 2.1], "Si135": [0.45, 2.86, -1.81], "O169": [-0.51, -1.99, -2.92], "O196": [-0.58, 2.3, -2.91], "O172": [3.11, 0.15, -3.31], "O208": [0.94, -0.53, -4.52]}}, "other_routes_in_r²SCAN": ["Its top lies 0.11 eV over the given one's.", "Its top lies 0.17 eV over the given one's."], "run_times": ["r²SCAN relaxation in our DFT code (231 atoms): 51 s on 16 vCPUs (AMD EPYC).", "r²SCAN single point with a search for lower states in our DFT code, 6 runs (230 to 232 atoms): 147 to 297 s each on 16 vCPUs (AMD EPYC, Intel Xeon).", "sketches of the reaction's routes from a model of springs: 7 s on 2 vCPUs (AMD EPYC).", "searches for saddles and their ends with a learned potential, and not DFT (232 atoms): 36 s on one shared H100.", "r²SCAN single point in our DFT code, 4 runs (232 atoms): 91 to 116 s each on 16 vCPUs (AMD EPYC, Intel Xeon, Intel Xeon 6975P-C).", "r²SCAN relaxation of a reaction's end in our DFT code, 10 runs (230 to 232 atoms): 128 to 1,241 s each on 16 vCPUs (AMD EPYC, Intel Xeon, Intel Xeon 6975P-C).", "r²SCAN elastic band in our DFT code, 3 runs (232 atoms): 1,116 to 1,659 s each on 32 vCPUs (AMD EPYC, Intel Xeon).", "HSE06 relaxation in our DFT code (231 atoms): 279 s on 16 vCPUs (AMD EPYC).", "HSE06 single point with a search for lower states in our DFT code, 2 runs (230 to 231 atoms): 30 to 31 s each on one H200.", "HSE06 relaxation of a reaction's end in our DFT code, 2 runs (231 to 232 atoms): 604 to 860 s each on 16 vCPUs (Intel Xeon).", "HSE06 relaxation of a reaction's end in our DFT code (232 atoms): 20 s on one H100.", "HSE06 elastic band in our DFT code (232 atoms): 15,765 s on 32 vCPUs (Intel Xeon).", "HSE06 single point with a search for lower states in our DFT code, 4 runs (231 to 232 atoms): 547 to 1,068 s each on 32 vCPUs (AMD EPYC, Intel Xeon).", "HSE06 relaxation of a reaction's end in our DFT code (230 atoms): 19 s on one H200.", "HISS single point with a search for lower states in our DFT code, 4 runs (231 to 232 atoms): 617 to 1,754 s each on 32 vCPUs (AMD EPYC, Intel Xeon).", "HISS single point with a search for lower states in our DFT code, 2 runs (230 to 231 atoms): 48 to 55 s each on one H200.", "RPBE single point with a search for lower states in our DFT code, 6 runs (230 to 232 atoms): 116 to 255 s each on 16 vCPUs (AMD EPYC, Intel Xeon).", "r²SCAN+rVV10 single point with a search for lower states in our DFT code, 6 runs (230 to 232 atoms): 125 to 719 s each on 16 vCPUs (AMD EPYC, Intel Xeon).", "LC-ωPBE single point with a search for lower states in our DFT code, 4 runs (231 to 232 atoms): 1,759 to 7,966 s each on 32 vCPUs (AMD EPYC, Intel Xeon).", "LC-ωPBE single point with a search for lower states in our DFT code, 2 runs (230 to 231 atoms): 74 to 97 s each on one H200.", "r²SCAN displacements of hydrogen in our DFT code, 3 runs (232 atoms): 427 to 494 s each on 16 vCPUs (AMD EPYC, Intel Xeon)."]}